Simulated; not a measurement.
{"formula": "Ca2LaN", "space_group": "P4/nmm", "property": "plasma frequency and Fermi velocity", "method": {"name": "r²SCAN+rVV10", "program": "The DFT code and BoltzTraP2 26.3.1", "known_error": "In our tests on 28 metals, its plasma frequencies missed the measured ones by 13% in the median and were mostly too high, most of all in the magnets Fe and FeSn, at 1.7 and 2.6 times the measured."}, "notes": ["BoltzTraP2 interpolated the bands from 598 irreducible k-points. The sums over the Fermi surface are at 300 K, without spin–orbit coupling. The plasma frequency is Drude's, unscreened. All electrons are taken to have one mean free path λ, which isn't calculated. Correlations that make electrons heavier are left out.", "These are the figures of the magnetic order that is given, and can change much with that order."], "caution": "The crystal's structure or ground state is in some doubt; see the notes after the results.", "values": {"plasma_frequency_eV": 2.93, "rms_fermi_velocity_1e5_m_per_s": 4.2, "resistivity_times_mean_free_path_1e-16_ohm_m2": 26.8, "lowest_plasma_frequency_eV": 1.42, "highest_plasma_frequency_eV": 3.44, "resistivity_times_mean_free_path_along_best_axis_1e-16_ohm_m2": 19.7, "resistivity_times_mean_free_path_along_worst_axis_1e-16_ohm_m2": 93.4}, "structure": {"origin_choice": 2, "cell": {"a": 3.808, "c": 15.932}, "sites": [["Ca", "2c", 0.25, 0.25, 0.0904], ["Ca", "2c", 0.25, 0.25, 0.7317], ["La", "2c", 0.25, 0.25, 0.425], ["N", "2c", 0.25, 0.25, 0.5789]], "relaxed_in": "r²SCAN+rVV10", "starting_structure": "a calculated one from the Alexandria database"}, "ground_state": {"method": "r²SCAN+rVV10", "program": "dft", "energy_above_hull_meV_per_atom": 40, "magnetic_order": "ferromagnetic", "kind_of_order_is_decided_in_this_method": false}, "notes_on_the_results": {"notes": ["The plasma frequency is 3.44 eV in the ab plane and 1.42 along c, with a root mean square of 2.93.", "The resistivity times λ is 19.7 × 10⁻¹⁶ Ω m² in the ab plane and 93.4 along c, with a harmonic mean of 26.8.", "The mean plasma frequency is 2.03 eV for the majority spin and 2.11 eV for the minority spin, which add in squares. In these sums the two spins have 0.24 and 0.30 states per eV and atom, with root-mean-square velocities of 4.35 and 4.07 × 10⁵ m/s. With one relaxation time, the current's spin polarisation is 4%, in favour of the minority spin.", "The remaining notes are on the crystal's structure and ground state.", "The magnetic order is undecided, since a rougher run with opposed spins, which are slight within the atomic spheres, ended near or below parallel spins and wasn't followed up. DFT often gives a metal weak moments that the real one lacks, so this one's may not be real."]}, "run_times": {"this_property": ["r²SCAN+rVV10 single point with band energies, 7 runs (8 atoms, 392 k-points, spin-polarised): from 23 s (bands at 98 k-points) to 47 s (bands at 320 k-points) on 16 vCPUs, summing to 4.2 min.", "BoltzTraP2, band interpolation and Boltzmann transport, 4 runs (8 atoms): from 4 s (13 bands, 44 irreducible k-points) to 8 s (16 bands, 598 irreducible k-points) on 4 vCPUs (Intel Xeon), summing to 23 s.", "Together these used 68 vCPU-minutes."]}}